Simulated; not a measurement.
{"formula": "InGa2Ge", "space_group": "R-3m", "property": "plasma frequency and Fermi velocity", "method": {"name": "r²SCAN", "program": "The DFT code and BoltzTraP2 26.3.1", "known_error": "In our tests on 28 metals, its plasma frequencies missed the measured ones by 13% in the median and were mostly too high, most of all in the magnets Fe and FeSn, at 1.7 and 2.6 times the measured."}, "notes": ["BoltzTraP2 interpolated the bands from 663 irreducible k-points. The sums over the Fermi surface are at 300 K, without spin–orbit coupling. The plasma frequency is Drude's, unscreened. All electrons are taken to have one mean free path λ, which isn't calculated. Correlations that make electrons heavier are left out."], "caution": "The crystal's structure or ground state is in some doubt; see the notes after the results.", "structure": {"cell": {"a": 3.898, "c": 19.579}, "sites": [["In", "3a", 0, 0, 0], ["Ga", "6c", 0, 0, 0.2348], ["Ge", "3b", 0, 0, 0.5]], "relaxed_in": "r²SCAN", "starting_structure": "a calculated one from the Alexandria database"}, "values": {"plasma_frequency_eV": 8.7, "rms_fermi_velocity_1e5_m_per_s": 12.0, "resistivity_times_mean_free_path_1e-16_ohm_m2": 8.19, "lowest_plasma_frequency_eV": 8.27, "highest_plasma_frequency_eV": 8.9, "resistivity_times_mean_free_path_along_best_axis_1e-16_ohm_m2": 7.84, "resistivity_times_mean_free_path_along_worst_axis_1e-16_ohm_m2": 8.97}, "ground_state": {"method": "r²SCAN", "program": "dft", "energy_above_hull_meV_per_atom": 125, "magnetic_order": "none"}, "notes_on_the_results": {"notes": ["The plasma frequency is 8.90 eV in the ab plane and 8.27 along c, with a root mean square of 8.70. On their own k-mesh, these sums have 0.43 states per eV and atom at the Fermi level.", "The resistivity times λ is 7.84 × 10⁻¹⁶ Ω m² in the ab plane and 8.97 along c, with a harmonic mean of 8.19.", "The remaining notes are on the crystal's structure and ground state.", "The crystal's relaxation moved far from the starting structure."]}, "run_times": {"this_property": ["r²SCAN single point with band energies, 4 runs (4 atoms, 500 k-points): from 7 s (bands at 98 k-points) to 11 s (bands at 320 k-points) on 4 vCPUs (AMD EPYC), summing to 37 s.", "r²SCAN single point with band energies (4 atoms, 500 k-points, bands at 663 k-points): 6 s on 16 vCPUs (AMD EPYC).", "BoltzTraP2, band interpolation and Boltzmann transport, 3 runs (4 atoms, 5 bands): from 11 s (663 irreducible k-points) to 15 s (266 irreducible k-points) on 4 vCPUs (Intel Xeon), summing to 38 s.", "Together these used 6.6 vCPU-minutes."]}}